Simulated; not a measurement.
{"formula": "Fe6RhIr5", "space_group": "Cmmm", "property": "relaxed structure and formation energy", "method": {"name": "r²SCAN", "program": "dft", "known_error": "On magnetic metals in our tests, it missed measured formation enthalpies by 0.08 eV per atom and volumes by 2% on average. Its competing phases and elements may have used any of our builds. Put on one zero, their energies agreed within 0.13 meV per atom in nine of ten, but about one magnetic run in fifty ended in another state."}, "notes": ["A learned potential took the relaxation's first steps, and DFT finished it. No distortion of lower symmetry was looked for, except any that an order of spins or orbitals brings, so the crystal may be unstable against one.", "The values with spin–orbit coupling rest on a further run, with no atom moved and the spins started along c. All the others leave it out.", "The hull is built from a list of measured and predicted phases of these elements, in the same method. Most of those were relaxed by a learned potential and then loosely by DFT, which in a few left the potential's cell as it was.", "In our tests the cohesive energies of 22 transition metals missed by 0.4 eV per atom on average, and a compound carries its elements' errors in proportion.", "The states at the Fermi level are averaged over about 0.1 eV.", "A label such as Fe1 counts that element's sites, in the structure's order.", "The formation energy is relative to ferromagnetic bcc Fe, fcc Rh and fcc Ir.", "Our list of phases has no other structure of this formula, so none was compared.", "r²SCAN puts the magnetic metals Cr, Fe and Co too low in energy beside many of their compounds, so one that has been made can seem unstable, most of all where that element is among its competing phases. In our tests, the formation energies of CoSb, Co₂P, Zr₂Co, HfCo₂, FeGe, FeSi and Cr₃Si lay about 0.1 to 0.2 eV per atom above measured ones, but those of Pt's alloys with Cr or Fe (CrPt₃, FePt, FePt₃ and Fe₃Pt) lay about as far below.", "r²SCAN can give a metal moments that are too large, or that the real one lacks, and can choose the wrong order."], "caution": "Some of these results are doubtful; see the notes after them.", "values": {"formation_energy_eV_per_atom": -0.205, "energy_above_hull_meV_per_atom": 1, "cohesive_energy_eV_per_atom": 5.96, "band_gap_eV": 0.0, "states_at_fermi_level_per_eV_per_atom": 0.28, "unenhanced_sommerfeld_coefficient_mJ_per_K2_per_mol_of_atoms": 0.65, "density_g_per_cm3": 14.51, "volume_Å3_per_atom": 13.34, "magnetic_order": "antiferromagnetic", "kind_of_order_is_decided_in_this_method": true, "net_moment_μB_per_formula_unit": 0.0, "formation_energy_with_spin_orbit_eV_per_atom": -0.196, "band_gap_with_spin_orbit_eV": 0.0, "states_at_fermi_level_with_spin_orbit_per_eV_per_atom": 0.28, "dimensions_of_bonding": 3, "is_polar": false, "nearest_neighbours_Å": {"Fe–Ir": 2.58, "Fe–Rh": 2.59}, "neighbours": {"Fe1": "6 Ir (2 at 2.58 and 4 at 2.59 Å), 2 Rh at 2.59 Å and 6 Fe (1 at 2.98 and 5 at 2.99 Å)", "Fe2": "1 Rh at 2.59 Å, 7 Ir at 2.59 Å and 6 Fe (1 at 2.98 and 5 at 2.99 Å)", "Rh": "8 Fe at 2.59 Å and 6 Ir at 2.99 Å", "Ir1": "8 Fe at 2.59 Å, 4 Ir at 2.99 Å and 2 Rh at 2.99 Å", "Ir2": "8 Fe (2 at 2.58 and 6 at 2.59 Å), 2 Rh at 2.99 Å and 4 Ir at 2.99 Å", "Ir3": "8 Fe at 2.59 Å and 6 Ir at 2.99 Å"}, "lowest_mixture_of_other_formulas": [{"formula": "FeIr", "space_group": "Pm-3m", "share_of_atoms": 0.833, "formation_energy_eV_per_atom": -0.2, "structure_is_by_analogy": true}, {"formula": "FeRh", "space_group": "Pm-3m", "share_of_atoms": 0.167, "formation_energy_eV_per_atom": -0.235, "structure_is_from": "the Materials Project"}], "energy_above_that_mixture_meV_per_atom": 1}, "structure": {"cell": {"a": 4.226, "b": 12.678, "c": 5.976}, "sites": [["Fe", "4k", 0, 0, 0.2495], ["Fe", "8n", 0, 0.3334, 0.2495], ["Rh", "2b", 0.5, 0, 0], ["Ir", "2c", 0.5, 0, 0.5], ["Ir", "4i", 0, 0.1665, 0], ["Ir", "4j", 0, 0.1664, 0.5]], "relaxed_in": "r²SCAN", "before_relaxation": {"source": "a calculated one from the Alexandria database", "space_group": "Cmmm", "cell": {"a": 3.784, "b": 11.364, "c": 7.286}, "sites": [["Fe", "4k", 0, 0, 0.2499], ["Fe", "8n", 0, 0.3328, 0.2502], ["Rh", "2b", 0.5, 0, 0], ["Ir", "2c", 0.5, 0, 0.5], ["Ir", "4i", 0, 0.1673, 0], ["Ir", "4j", 0, 0.1666, 0.5]]}}, "notes_on_the_results": {"notes": ["The crystal's relaxation moved far from the starting structure."]}, "run_times": {"relaxation_and_ground_state": ["The learned potential PET-OMat, first guess at the structure, which DFT may not use (12 atoms): 9 s on 4 vCPUs (AMD EPYC).", "r²SCAN single point, 2 runs (12 atoms): 19 s (270 k-points, light settings) and 27 s (72 k-points, spin-polarised) on 4 vCPUs (Intel Xeon).", "r²SCAN single point, 47 runs (spin-polarised): from 8 s (12 atoms, 270 k-points, light settings) to 56 s (24 atoms, 270 k-points) on 16 vCPUs (Intel Xeon), summing to 17 min.", "r²SCAN relaxation, 5 runs (spin-polarised): from 12 s (12 atoms, 216 k-points, 4 steps) to 82 s (24 atoms, 120 k-points, 8 steps) on 16 vCPUs (Intel Xeon), summing to 4.1 min.", "r²SCAN single point with band energies (24 atoms, 270 k-points, bands at 150 k-points, spin-polarised): 92 s on 16 vCPUs (Intel Xeon).", "r²SCAN single point with density of states (24 atoms, 64 k-points, 512-point k-mesh for the density of states, spin-polarised): 32 s on 16 vCPUs (Intel Xeon).", "r²SCAN+SOC single point with density of states (24 atoms, 64 k-points, 512-point k-mesh for the density of states): 2.6 min on 16 vCPUs (Intel Xeon).", "Together these used 7.0 vCPU-hours."]}}